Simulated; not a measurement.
{"formula": "TiCo3", "space_group": "Pm-3m", "property": "core-level shift in X-ray photoemission", "of": {"line": "Co 2p", "reference": "CoTe₂, in space group 164"}, "method": {"name": "r²SCAN without spin–orbit coupling, with a core electron lifted to the Fermi level on one atom in a supercell of 64 atoms, and the valence electrons relaxed (ΔSCF). Our own script subtracts the reference crystal's result", "program": "VASP 6.6.1", "known_error": "Our only tests on magnets were ten lines of Fe, Co, Ni, NiO, Co₃Sn₂S₂, CuBi₂O₄ and VN (to which r²SCAN gives moments), of which divalent Cu's lay 1.5 eV below the measured one, and the others from 0.7 below to 0.4 above, while in ionic oxides without moments most lines were about 1 eV too high."}, "notes": ["A positive shift is a higher binding energy than the reference's. The initial-state part is from the level's depth in the ground state, and the screening part is positive where the hole is screened less well than in the reference. Satellites, vibrations and surfaces are left out.", "The level's depth is from the crystal's own cell, and the screening part from two runs of the supercell with the same settings, with the hole and without. There the hole's atom is a species of its own, and the others may have softer PAW files.", "The reference was calculated at its structure as relaxed in r²SCAN+rVV10.", "The remaining notes are on the crystal's structure and ground state.", "r²SCAN puts the magnetic metals Cr, Fe and Co too low in energy beside many of their compounds, so one that has been made can seem unstable, most of all where that element is among its competing phases.", "r²SCAN can give a metal moments that are too large, or that the real one lacks, and can choose the wrong order."], "caution": "The crystal's structure or ground state is in some doubt; see the notes after the results.", "structure": {"cell": {"a": 3.587}, "sites": [["Ti", "1a", 0, 0, 0], ["Co", "3c", 0, 0.5, 0.5]], "relaxed_in": "r²SCAN", "starting_structure": "a measured one from the Crystallography Open Database"}, "values": {"binding_energy_from_the_fermi_level_eV": 778.11, "binding_energy_shift_eV": 0.05, "initial_state_part_eV": 0.74, "screening_part_eV": -0.69, "counted_from": "the Fermi level", "reference_counted_from": "the Fermi level"}, "ground_state": {"method": "r²SCAN", "program": "our DFT code", "energy_above_hull_meV_per_atom": 44, "magnetic_order": "ferrimagnetic"}, "notes_on_the_results": {"notes": ["The spins were started in the crystal's ferrimagnetic order. The reference, CoTe₂, is calculated with no moments allowed, so any shift includes what the moments themselves do. The calculated moment on Co, if it is real, would split the line into a multiplet. That is left out, since the level is averaged over both spins, so a spectrum's tallest peak may lie elsewhere. The hole changes its atom's valence moment from 1.4 to 0.1 μB. A real line then has satellites, and this is the energy of its best screened part.", "The remaining notes are on the crystal's structure and ground state.", "Learned potentials relaxed some other structures of this formula and put them higher, and DFT didn't calculate them, so one may still be lower."]}, "run_times": {"this_property": ["VASP, r²SCAN ground state with its core levels, 2 runs: 77 s (4 atoms, 4,394 k-points, spin-polarised) and 1.9 min (3 atoms, 3,600 k-points) on 16 vCPUs.", "VASP, r²SCAN ΔSCF core-level binding energy from a ground state and a core-hole run, 2 runs: 18 min (54 atoms, 25 k-points) and 48 min (64 atoms, 3×3×3 k-mesh, spin-polarised) on 16 vCPUs (AMD EPYC).", "Together these used 18 vCPU-hours.", "Its runs, timed or not, include those on its reference."]}}